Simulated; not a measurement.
{"formula": "La7AsBr12", "space_group": "R-3", "property": "relaxed structure and formation energy", "method": {"name": "r²SCAN+rVV10", "program": "dft"}, "notes": ["A learned potential took the relaxation's first steps, and DFT finished it. No distortion of lower symmetry was looked for, except any that an order of spins or orbitals brings, so the crystal may be unstable against one.", "The hull is built from a list of measured and predicted phases of these elements, in the same method. Most of those were relaxed by a learned potential and then loosely by DFT, which in a few left the potential's cell as it was.", "A label such as La1 counts that element's sites, in the structure's order.", "Our list of phases has no other structure of this formula, so none was compared."], "caution": "Some of these results are doubtful; see the notes after them.", "values": {"formation_energy_eV_per_atom": -2.038, "energy_above_hull_meV_per_atom": 38, "cohesive_energy_eV_per_atom": 4.56, "band_gap_eV": 0.0, "states_at_fermi_level_per_eV_per_atom": 0.26, "unenhanced_sommerfeld_coefficient_mJ_per_K2_per_mol_of_atoms": 0.61, "density_g_per_cm3": 4.81, "volume_Å3_per_atom": 34.6, "magnetic_order": "none", "dimensions_of_bonding": 3, "is_polar": false, "nearest_neighbours_Å": {"La–As": 2.86, "La–Br": 3.01}, "neighbours": {"La1": "6 Br at 3.01 Å [LaBr₆ octahedron, angles 86 to 94°]", "La2": "1 As at 2.86 Å and 5 Br at 3.01 to 3.09 Å [LaAsBr₅ octahedron, angles 86 to 94°]", "As": "6 La at 2.86 Å", "Br1": "3 La (1 at 3.01, 1 at 3.05 and 1 at 3.09 Å)", "Br2": "3 La (1 at 3.01, 1 at 3.08 and 1 at 3.09 Å)"}, "lowest_mixture_of_other_formulas": [{"formula": "La2Br5", "space_group": "P2_1/m", "share_of_atoms": 0.583, "formation_energy_eV_per_atom": -2.213, "structure_is_from": "the Materials Project"}, {"formula": "La3AsBr3", "space_group": "I4_132", "share_of_atoms": 0.35, "formation_energy_eV_per_atom": -1.938, "structure_is_from": "the Materials Project"}, {"formula": "LaBr", "space_group": "P6_3/mmc", "share_of_atoms": 0.067, "formation_energy_eV_per_atom": -1.605, "structure_is_by_analogy": true}], "energy_above_that_mixture_meV_per_atom": 38}, "structure": {"cell": {"a": 15.298, "c": 10.243}, "sites": [["La", "3a", 0, 0, 0], ["La", "18f", 0.0488, 0.1719, 0.3408], ["As", "3b", 0, 0, 0.5], ["Br", "18f", 0.0221, 0.5899, 0.1684], ["Br", "18f", 0.0521, 0.1857, 0.8425]], "relaxed_in": "r²SCAN+rVV10", "before_relaxation": {"source": "a calculated one from the Alexandria database", "space_group": "R-3", "cell": {"a": 15.6, "c": 10.348}, "sites": [["La", "3a", 0, 0, 0], ["La", "18f", 0.0453, 0.1692, 0.3422], ["As", "3b", 0, 0, 0.5], ["Br", "18f", 0.0243, 0.5863, 0.1639], ["Br", "18f", 0.048, 0.1797, 0.8403]]}}, "notes_on_the_results": {"notes": ["The states at the Fermi level are averaged over about 0.1 eV. Its bands overlap so little that this average may be what gives it most of them, so they and the Sommerfeld coefficient are only rough.", "Through its 6 Br, La1 shares edges with 6 La. Through its 1 As and 5 Br, La2 shares edges with 6 La, and corners with 3 La (La–As/Br–La 176 to 180°).", "The formation energy is relative to double hcp La, grey As and solid Br₂.", "No lower state came from starting with parallel spins.", "Any gap is under 0.05 eV, as the valence and conduction bands touch or nearly do."], "on_the_method": {"known_error": "On compounds with a large volume per atom in our tests, it missed measured formation enthalpies by 0.06 eV per atom and volumes by 1.7% on average. Its competing phases and elements may have used any of our builds. Put on one zero, their energies agreed within 0.13 meV per atom in nine of ten, but about one magnetic run in fifty ended in another state."}}, "run_times": {"relaxation_and_ground_state": ["The learned potential PET-MAD, first guess at the structure, which DFT may not use (20 atoms): 13 s on 4 vCPUs (AMD EPYC).", "r²SCAN+rVV10 single point, 5 runs (20 atoms): from 6 s (3×3×3 k-mesh, spin-polarised, light settings) to 14 s (162 k-points) on 16 vCPUs (AMD EPYC), summing to 46 s.", "r²SCAN+rVV10 single point (20 atoms, 3×3×3 k-mesh, light settings): 8 s on 4 vCPUs (AMD EPYC).", "r²SCAN+rVV10 relaxation (20 atoms, 3×3×3 k-mesh, 8 steps): 16 s on 16 vCPUs (AMD EPYC).", "r²SCAN+rVV10 single point with band energies, 3 runs (20 atoms, 80 k-points): from 24 s (bands at 57 k-points) to 35 s (bands at 86 k-points) on 16 vCPUs (AMD EPYC), summing to 91 s.", "Together these used 42 vCPU-minutes."]}}